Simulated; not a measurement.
{"formula": "Ca2ZnBiSb", "space_group": "Pmmn", "property": "refractive index and optical absorption", "method": {"name": "r²SCAN+rVV10 by independent particles, moved to HSE06's gap, without excitons, local fields, phonons or spin–orbit coupling", "program": "dft", "known_error": "In our tests on 54 crystals with direct gaps over 1.2 eV, it missed the refractive index measured below the gap by 3% on average, while Abbe numbers were about a quarter too high, and absorption near the edge was often only half the measured."}, "notes": ["If p, d or f levels of Bi and Sb form a band edge, spin–orbit coupling mixes them, which can brighten a weak or forbidden transition, though not one that parity forbids, and can shrink the spread between polarisations.", "Coordinates of k are in the reciprocal axes of the conventional cell.", "The remaining notes are on the crystal's structure and ground state.", "Without spin–orbit coupling, the gap in r²SCAN+rVV10 of a compound of Pb, Bi or Po can be far wider than the real one, as it is in PbTe and Bi₂Te₃."], "caution": "Some of these results are doubtful; see the notes after them.", "values": {"refractive_index_at_long_wavelengths": 3.72, "electronic_permittivity": 13.8, "refractive_index_at_589_nm": 5.09, "refractive_index_at_589_nm_by_polarisation": {"along a": 5.04, "along b": 5.59, "along c": 4.58}, "birefringence_at_long_wavelengths": 0.53, "birefringence_at_589_nm": 1.01, "abbe_number": null, "onset_of_direct_absorption_at_1_per_μm_eV": 0.82, "onset_above_band_gap_eV": 0.54, "onset_of_direct_absorption_at_10_per_μm_eV": 1.81, "direct_absorption_at_589_nm_per_μm": 27, "efficiency_of_an_ideal_solar_cell_0.5_μm_thick_by_direct_absorption_percent": 3.1}, "structure": {"origin_choice": 2, "cell": {"a": 4.529, "b": 8.059, "c": 7.843}, "sites": [["Ca", "4e", 0.25, 0.5088, 0.2242], ["Zn", "2a", 0.25, 0.25, 0.5887], ["Bi", "2b", 0.25, 0.75, 0.6039], ["Sb", "2a", 0.25, 0.25, 0.9191]], "relaxed_in": "r²SCAN+rVV10", "starting_structure": "a calculated one from the Alexandria database"}, "ground_state": {"method": "r²SCAN+rVV10", "program": "dft", "energy_above_hull_meV_per_atom": 10, "magnetic_order": "none"}, "notes_on_the_results": {"notes": ["Every transition is moved up by 0.15 eV, which makes the least direct gap 0.30 eV, as in HSE06. The band gap in HSE06 is 0.28 eV, and without phonons nothing is absorbed between the two.", "The transition across r²SCAN+rVV10's least direct gap, at a point near k = (0, 0, 0.04), is weak: its Kane energy 2|p|²/m is 0.14 eV, as a mean over polarisations (0.42 along a, 0.00 along b and 0.00 along c). The first transition at that point whose mean Kane energy is 1 eV or more lies 0.73 eV higher.", "Direct absorption that is under 1 per μm, but can still matter in a thick piece, begins at the least direct gap of 0.30 eV.", "Some polarisation reaches 1 per μm at 0.34 eV, but from 0.35 to 0.80 eV none does, and only at 1.60 eV do they all. By axis, it is first reached at 0.34 eV along a, 1.60 eV along b and 0.82 eV along c. In between, the strongest absorption falls back to 0.33 per μm, at 0.58 eV.", "Up to 7 eV, the mean ε₂, smoothed by 0.1 eV, has a peak of 21 at 2.4 eV.", "Light of 589 nm lies above the direct gap, so the index there is the real part of a complex one, which we haven't tested and which can change fast with the wavelength. The mean index doesn't rise from 656 nm to 486, where it is 4.76 and 4.00, so it has no Abbe number.", "Sunlight (AM1.5G) offers 69.0 mA/cm² above the band gap of 0.28 eV, of which a film 500 nm thick on a mirror, with no reflection at its front, absorbs 55.5. With only the radiative loss of a perfect absorber with that gap, a film's efficiency would be 3.1%.", "Spin–orbit coupling, which is left out, narrows the band gap by 0.11 eV, but hardly changes the least direct one. A solar cell's efficiency could be far from this one.", "Spin–orbit coupling may invert these bands, which would make this spectrum's edge false.", "A weaker band lies below the main absorption, and the onset at 1 per μm may be either's.", "The onsets share the error of HSE06's gap. In our tests on 27 semiconductors to which it gave under 1 eV, HSE06 missed the measured gap by 0.2 eV on average."]}, "run_times": {"this_property": ["HSE06 single point with band energies, 3 runs (10 atoms, 54 k-points): from 22 s (bands at 8 k-points) to 36 s (bands at 4 k-points) on 16 vCPUs, summing to 81 s.", "r²SCAN+rVV10 single point with independent-particle optics (10 atoms, 128 k-points, 133 bands, k·p interpolation between the k-points): 2.4 min on 4 vCPUs (Intel Xeon).", "r²SCAN+rVV10 single point with independent-particle optics (10 atoms, 128 k-points, 1 k-point for the optics, 34 empty bands): 48 s on 4 vCPUs (Intel Xeon).", "Together these used 34 vCPU-minutes."]}}